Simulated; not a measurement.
{"formula": "V7Fe", "space_group": "I4/mmm", "property": "orbital make-up of the electronic states", "method": {"name": "r²SCAN, with Löwdin's projections of the states", "program": "our DFT code", "known_error": "In our tests on 61 crystals, our DFT code and VASP agreed within 0.05 eV on a centre and 1 point on a share nine times in ten, but another choice of orbitals often changes a share by 10 to 60% of itself, and typically moves a centre by 0.1 eV, or by 0.3 for an early metal's d and 0.7 for a metal's p."}, "notes": ["Our DFT code projects the states on free atoms' orbitals, made orthogonal by Löwdin's method, and our own script averages over energy, so counts and shares are approximate.", "A shell's centre is the mean energy of the middle 80% of its filled states, over all its element's atoms, and its marks are the means around their 10% and 90% points. Its count includes its share of the bonds, so a formally empty shell has one too.", "Energies are from the Fermi level, and states are counted down to −12 eV, or −17 for V 3d. A shell may have gaps between its marks, so its centre is a mean and needn't be a level. Weight in a distant band can pull a mark far out, and the centre too.", "Densities of states are of both spins, and are converged to about 5%, except beside narrow peaks and in dips. Those at the Fermi level are averaged over about 0.1 eV, so beside a steep edge they take in its tail.", "The rest of the states lies in shells that aren't named, such as most elements' outer s, or in no orbital, as between the atoms. Most metals' empty p shells aren't projected on, so their neighbours' counts and shares take in part of that weight.", "The remaining notes are on the crystal's structure and ground state.", "r²SCAN puts the magnetic metals Cr, Fe and Co too low in energy beside many of their compounds, so one that has been made can seem unstable, most of all where that element is among its competing phases.", "r²SCAN can give a metal moments that are too large, or that the real one lacks, and can choose the wrong order."], "values": {"filled_shells": {"V 3d": {"electrons_per_atom": 4.0, "centre_eV": -1.47, "lower_mark_eV": -3.1, "upper_mark_eV": -0.3}, "Fe 3d": {"electrons_per_atom": 6.8, "centre_eV": -2.15, "lower_mark_eV": -3.3, "upper_mark_eV": -0.8}}, "states_at_the_fermi_level_per_eV_per_atom": 1.04, "mean_states_per_eV_per_atom_in_ranges_from_the_fermi_level": {"−1.5 to 0 eV": 1.63, "−0.3 to 0 eV": 1.34, "0 to 0.3 eV": 0.85, "0 to 1.5 eV": 0.83}, "shares_at_the_fermi_level_percent": {"V 3d": 80, "Fe 3d": 6, "the rest": 14}, "states_at_the_fermi_level_per_eV_per_atom_of_its_element": {"V 3d": 0.96, "Fe 3d": 0.47}}, "structure": {"cell": {"a": 4.167, "c": 11.82}, "sites": [["V", "2a", 0, 0, 0], ["V", "4e", 0, 0, 0.247], ["V", "8g", 0, 0.5, 0.1229], ["Fe", "2b", 0, 0, 0.5]], "relaxed_in": "r²SCAN", "starting_structure": "a calculated one from the Alexandria database"}, "ground_state": {"method": "r²SCAN", "program": "our DFT code", "energy_above_hull_meV_per_atom": 7, "magnetic_order": "antiferromagnetic"}, "notes_on_the_results": {"notes": ["Within 1.5 eV of the Fermi level the density of states, per eV and atom and averaged over about 0.1 eV, is highest (1.96) at −0.45 eV. It stays above half of that from −1.83 to +0.03 eV, which reaches beyond those 1.5 eV. Within 1.5 eV of the Fermi level it is lowest (0.56) at +0.70 eV."]}, "run_times": {"this_property": ["Our DFT code, r²SCAN single point with density of states (16 atoms, 243 k-points, 1,536-point k-mesh for the density of states, spin-polarised): 47 s on 16 vCPUs (AMD EPYC)."]}}